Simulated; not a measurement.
{"formula": "CsErZnSe3", "space_group": "Cmcm", "property": "an insulator's quasiparticle gap, as photoemission measures it", "method": {"name": "G₀W₀, starting from the crystal as relaxed in r²SCAN+rVV10", "program": "dft", "settings": {"start": "HSE06"}, "as_run": ["G₀W₀ from HSE06, by the DFT code, on the structure that r²SCAN+rVV10 relaxed in the DFT code, with the screening's full dependence on frequency and without spin–orbit coupling or phonons."], "by_quantity": ["band gap, least direct gap: G₀W₀ from HSE06"], "in_general": "One step of many-body perturbation theory corrects a starting functional's band edges for screened exchange and correlation. Excitons, phonons and spin–orbit coupling, which usually lower absorption edges, are left out. Started from r²SCAN it averaged 0.1 eV above 24 simple solids' measured gaps, and started from HSE06 0.3, scattering by 0.2. From r²SCAN, shallow filled d levels left gaps too narrow, by 1.4 eV in CuCl and 0.5 in ZnO, probably partly because our basis is incomplete. The DFT code calculates the quasiparticle levels. Our own scripts extrapolate them in plane waves and k-points, interpolate the corrections onto the crystal's denser bands, and for heavy atoms may estimate spin–orbit coupling from its effect in r²SCAN.", "caveats": ["Our PAW files hold the 4f electrons of Er in the core, as those of a trivalent ion, so its 4f moments and levels are left out unless a method treats that shell by name."]}, "notes": ["G₀W₀ from HSE06, by the DFT code, on the structure that r²SCAN+rVV10 relaxed in the DFT code, with the screening's full dependence on frequency and without spin–orbit coupling or phonons.", "The 4f electrons of Er are held in the core, so this is the gap between the other bands, and any 4f level inside it is missed. There is no harder PAW file with that core, so every run has the usual one for Er."], "values": {"band_gap_by_G₀W₀_from_HSE06_in_eV": 4.02, "least_direct_gap_by_G₀W₀_from_HSE06_in_eV": 4.06, "excess_of_the_least_direct_gap_over_the_band_gap_by_G₀W₀_from_HSE06_in_eV": 0.04}, "structure": {"cell": {"a": 4.092, "b": 15.799, "c": 10.8}, "sites": [["Cs", "4c", 0, 0.2587, 0.25], ["Er", "4a", 0, 0, 0], ["Zn", "4c", 0, 0.5407, 0.25], ["Se", "4c", 0, 0.946, 0.25], ["Se", "8f", 0, 0.3817, 0.5564]], "relaxed_in": "r²SCAN+rVV10", "starting_structure": "a measured one from the Crystallography Open Database"}, "notes_on_the_results": {"notes": ["Band gap by G₀W₀: 4.02 eV, indirect, from Γ to the zone-boundary point k = (0, 1, 0). The least direct gap is 4.06 eV, at Γ. Other k-points, in another valley or along a flat band, lie so near an edge in energy that whether the gap is direct is too close to tell. Taken at face value, the conduction band is 0.04 eV higher at Γ than at the zone-boundary point k = (0, 1, 0). Here k is in the reciprocal axes of the conventional cell.", "In HSE06, G₀W₀'s two edge states lie 3.06 eV apart. With bare exact exchange in place of HSE06's exchange and correlation they would lie 8.9 eV apart, so screening takes back 4.9 eV. The quasiparticles' weights Z are 0.80 at the top and 0.82 at the bottom.", "Convergence: 24 k-points, with the screening and the empty bands cut off at 100 eV, give an unconverged 3.74 eV. Extrapolating the mesh, from 10 and 24 points, changes that by +0.02 eV. Extrapolating the basis, by runs with harder PAW files and cutoffs of up to 260 eV on a coarser mesh, from r²SCAN, and by a remainder that is fitted to higher cutoffs in small cells, changes it by +0.27 eV. The numerical error is about ±0.06 eV, mostly from the basis."], "on_the_method": {"caveats": ["The numerical error is about ±0.06 eV, mostly from the basis."], "uncertainty_of_the_calculation": {"band gap": "0.06 eV"}}}, "run_times": {"this_calculation": ["G₀W₀@HSE06 quasiparticle energies with their ground state, 2 runs (12 atoms, 873 bands, 100 eV screening cutoff): 56 s (10 k-points) and 1.9 min (24 k-points) on 16 vCPUs.", "G₀W₀@r²SCAN quasiparticle energies with their ground state, 2 runs (12 atoms, 4 k-points): 33 s (873 bands, 100 eV screening cutoff) and 84 s (941 bands, 105 eV screening cutoff) on 4 vCPUs (Intel Xeon).", "G₀W₀@r²SCAN quasiparticle energies with their ground state (12 atoms, 4 k-points, 1,768 bands, 165 eV screening cutoff): 2.0 min on 16 vCPUs (Intel Xeon).", "G₀W₀@r²SCAN quasiparticle energies with their ground state (12 atoms, 4 k-points, 3,412 bands, 260 eV screening cutoff): 94 s on 60 vCPUs (AMD EPYC).", "r²SCAN+rVV10 single point with band energies (12 atoms, 48 k-points, bands at 10 k-points): 13 s on 4 vCPUs (Intel Xeon).", "Together these used 3.0 vCPU-hours."]}}